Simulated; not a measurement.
{"formula": "Ba4CaSn3O12", "space_group": "Im-3m", "property": "relaxed structure and formation energy", "method": {"name": "r²SCAN", "program": "dft", "known_error": "On oxides and halides in our tests, it missed measured formation enthalpies by 0.07 eV per atom and volumes by 1% on average. Its competing phases and elements may have used any of our builds. Put on one zero, their energies agreed within 0.13 meV per atom in nine of ten, but about one magnetic run in fifty ended in another state."}, "notes": ["A learned potential took the relaxation's first steps, and DFT finished it. No distortion of lower symmetry was looked for, except any that an order of spins or orbitals brings, so the crystal may be unstable against one.", "The values with spin–orbit coupling rest on a further run, with no atom moved and the spins started along c. All the others leave it out.", "The hull is built from a list of measured and predicted phases of these elements, in the same method. Most of those were relaxed by a learned potential and then loosely by DFT, which in a few left the potential's cell as it was.", "The states at the Fermi level are averaged over about 0.1 eV.", "A label such as O1 counts that element's sites, in the structure's order.", "The formation energy is relative to bcc Ba, fcc Ca, grey Sn and O₂ molecules.", "Our list of phases has no other structure of this formula, so none was compared.", "r²SCAN can give a metal moments that are too large, or that the real one lacks, and can choose the wrong order."], "caution": "Some of these results are doubtful; see the notes after them.", "structure": {"cell": {"a": 8.435}, "sites": [["Ba", "8c", 0.25, 0.25, 0.25], ["Ca", "2a", 0, 0, 0], ["Sn", "6b", 0, 0.5, 0.5], ["O", "12d", 0.25, 0, 0.5], ["O", "12e", 0.2654, 0, 0]], "relaxed_in": "r²SCAN", "before_relaxation": {"source": "a calculated one from the Alexandria database", "space_group": "Im-3m", "cell": {"a": 8.546}, "sites": [["Ba", "8c", 0.25, 0.25, 0.25], ["Ca", "2a", 0, 0, 0], ["Sn", "6b", 0, 0.5, 0.5], ["O", "12d", 0.25, 0, 0.5], ["O", "12e", 0.2652, 0, 0]]}}, "values": {"formation_energy_eV_per_atom": -2.399, "energy_above_hull_meV_per_atom": 83, "cohesive_energy_eV_per_atom": 5.1, "band_gap_eV": 0.0, "states_at_fermi_level_per_eV_per_atom": 0.49, "unenhanced_sommerfeld_coefficient_mJ_per_K2_per_mol_of_atoms": 1.17, "density_g_per_cm3": 6.29, "volume_Å3_per_atom": 15.01, "magnetic_order": "ferromagnetic", "kind_of_order_is_decided_in_this_method": true, "net_moment_μB_per_formula_unit": 2.0, "formation_energy_with_spin_orbit_eV_per_atom": -2.396, "band_gap_with_spin_orbit_eV": 0.0, "states_at_fermi_level_with_spin_orbit_per_eV_per_atom": 0.5, "dimensions_of_bonding": 3, "is_polar": false, "nearest_neighbours_Å": {"Sn–O": 1.98, "Ca–O": 2.24, "Ba–O": 2.98}, "neighbours": {"Ba": "12 O (6 at 2.98 and 6 at 2.99 Å) [BaO₁₂ cuboctahedron]", "Ca": "6 O at 2.24 Å [CaO₆ octahedron]", "Sn": "6 O (2 at 1.98 and 4 at 2.11 Å) [SnO₆ octahedron]", "O1": "2 Sn at 2.11 Å (180° apart) and 4 Ba at 2.98 Å", "O2": "1 Sn at 1.98 Å, 1 Ca at 2.24 Å and 4 Ba at 2.99 Å"}, "shortest_distances_of_other_pairs_Å": {"Ba–Ca": 3.65, "Ba–Sn": 3.65}, "lowest_mixture_of_other_formulas": [{"formula": "BaSnO3", "space_group": "Pm-3m", "share_of_atoms": 0.75, "formation_energy_eV_per_atom": -2.463, "structure_is_from": "the Materials Project"}, {"formula": "BaO2", "space_group": "I4/mmm", "share_of_atoms": 0.15, "formation_energy_eV_per_atom": -2.087, "structure_is_from": "the Materials Project"}, {"formula": "CaO", "space_group": "Fm-3m", "share_of_atoms": 0.1, "formation_energy_eV_per_atom": -3.219, "structure_is_from": "the Materials Project"}], "energy_above_that_mixture_meV_per_atom": 83}, "notes_on_the_results": {"notes": ["Through its 12 O, Ba shares faces with 6 Ba, 2 Ca and 6 Sn, and corners with 12 Ba. Through its 6 O, Ca shares faces with 8 Ba, and corners with 6 Sn. Through its 6 O, Sn shares faces with 8 Ba, and corners with 2 Ca and 4 Sn (Sn–O–Sn 180°).", "Its Fermi level lies about 0.3 eV below a gap of about 3.5 eV, with 2 holes between them for every 20 atoms. The crystal's carriers and moments are those of holes in its anions' p bands. A functional without exact exchange spreads such holes too far, and so can a hybrid on the same symmetric structure. A real crystal would probably trap them, on single anions or in bonds between two, and not be a magnetic metal."]}, "run_times": {"relaxation_and_ground_state": ["The learned potential PET-MAD, first guess at the structure, which DFT may not use (20 atoms): 11 s on 4 vCPUs (AMD EPYC).", "r²SCAN single point, 27 runs (20 atoms): from 10 s (4×4×4 k-mesh, light settings) to 70 s (4×4×4 k-mesh, spin-polarised, light settings) on 4 vCPUs (Intel Xeon), summing to 17 min.", "r²SCAN single point, 11 runs (spin-polarised): from 11 s (40 atoms, 32 k-points, light settings) to 38 s (40 atoms, 256 k-points) on 16 vCPUs (Intel Xeon), summing to 4.0 min.", "r²SCAN relaxation (20 atoms, 5×5×5 k-mesh, spin-polarised, 4 steps): 15 s on 16 vCPUs (Intel Xeon).", "r²SCAN single point with band energies, 2 runs (20 atoms, 8×8×8 k-mesh, spin-polarised): 8 s (bands at 11 k-points) and 27 s (bands at 47 k-points) on 16 vCPUs.", "r²SCAN single point with density of states (20 atoms, 4×4×4 k-mesh, 8×8×8 k-mesh for the density of states, spin-polarised): 13 s on 16 vCPUs (AMD EPYC).", "r²SCAN+SOC single point with density of states (20 atoms, 4×4×4 k-mesh, 8×8×8 k-mesh for the density of states): 59 s on 16 vCPUs (Intel Xeon).", "Together these used 2.8 vCPU-hours."]}}